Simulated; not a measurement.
{"formula": "CoFe2O4", "space_group": "Fd-3m", "property": "vacancy", "of": {"defect": "Co vacancy", "charge": 0}, "method": {"name": "r²SCAN+U (U = 2.3 eV on Co and 2.5 eV on Fe) supercell, relaxed in a fixed cell", "program": "dft", "known_error": ""}, "notes": ["It is in a ferrimagnetic supercell of 84 atoms that repeats every 10.4 Å.", "With a U, the energy of elemental Co has a shift that is fitted to measured formation enthalpies.", "In the compound the chemical potential of Co is at most its element's, and wherever it is lower, the vacancy costs less by as much.", "Only the neutral defect was calculated, though in a crystal with a gap a charged one may cost less.", "The remaining notes are on the crystal's structure and ground state.", "In our tests on oxides, the gap in r²SCAN with a U missed measured ones by 0.5 eV on average, and was about as often too wide as too narrow.", "r²SCAN+U can choose the wrong magnetic order, or give one to a crystal that really has none."], "caution": "Some of these results are doubtful; see the notes after them.", "structure": {"origin_choice": 2, "cell": {"a": 8.453}, "sites": [["Co", "8a", 0.125, 0.125, 0.125], ["Fe", "16d", 0.5, 0.5, 0.5], ["O", "32e", 0.2598, 0.2598, 0.2598]], "relaxed_in": "r²SCAN+U (U = 2.3 eV on Co and 2.5 eV on Fe)", "starting_structure": "a calculated one from the Materials Project"}, "values": {"formation_energy_with_its_atom_put_in_its_element_eV": 4.06, "element_as": "Co's fitted energy", "change_of_net_moment_muB": 1.0}, "ground_state": {"method": "r²SCAN+U", "program": "dft", "energy_above_hull_meV_per_atom": 11, "magnetic_order": "ferrimagnetic"}, "notes_on_the_results": {"notes": ["Relaxing moves the nearest atoms: 4 O by 0.13 Å outwards.", "The crystal's gap in r²SCAN+U is 0.94 eV, and the vacancy leaves 2.0 holes in the valence band or near it. Electrons or holes crowd the band of so small a cell, and an estimate of that, 0.22 eV, has been taken off the energy. Even so, the vacancy's energy can lie 0.5 eV from a lone one's.", "If Co's charge in the crystal is +2, as was assumed, its vacancy leaves two holes. A U can hold them on single atoms, so relaxations were started with them on chosen atoms, and with none chosen. In the lowest, no single atom with a U takes up much of them. Every start ended in that state. No start put a lone hole on a single anion. Other placements may be lower.", "A learned potential (PET-OMat) gave DFT its first guess. It also pushed the atoms around this vacancy to look for other minima, and the lowest that it reached in that way led DFT to a higher form. A further starting structure for DFT had a new bond between two of the vacancy's anions. That gave no clearly lower form. Also relaxed: the same site from a pushed guess, 0.45 eV higher (its largest move is Co's 1.83 Å and its shortest new contact is Co–O at 2.15 Å).", "The remaining notes are on the crystal's structure and ground state.", "The crystal lies 11 meV per atom above another structure of this formula, one from the Materials Project in space group Imma."]}, "run_times": {"this_property": ["The learned potential PET-OMat, relaxations of a supercell with a vacancy (83 atoms, 1 defect position): 39 s on 16 vCPUs (AMD EPYC).", "r²SCAN+U single point, 4 runs (83 atoms, spin-polarised): from 2.4 min (16 k-points) to 15 min (4×4×4 k-mesh) on 16 vCPUs (Intel Xeon), summing to 24 min.", "r²SCAN+U single point, 2 runs (14 atoms, spin-polarised): 14 s (96 k-points) and 39 s (384 k-points) on 4 vCPUs.", "r²SCAN+U relaxation in a fixed cell, 10 runs (16 k-points, spin-polarised): from 2.9 min (83 atoms, 4 steps) to 26 min (83 atoms, 6 steps) on 16 vCPUs, summing to 95 min.", "Together these used 32 vCPU-hours.", "Its runs, timed or not, include those on the perfect crystal, but not any shared ones behind its element's energy."]}}